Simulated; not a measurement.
{"formula": "Ca2Pd2Bi3", "space_group": "C2/m", "property": "Bader charges", "method": {"name": "r²SCAN+rVV10, with Bader's analysis of the density", "program": "our DFT code", "known_error": "In our tests on over 100 crystals, our DFT code's and VASP's mean charges of an element differed by 0.01 e in the median, and by about 0.3 e at most, in perchlorates, where our DFT code's match a calculation with all the electrons."}, "notes": ["Sites are numbered by element in the order of the structure's list, and are given only where an element's atoms differ by 0.05 e or more.", "A Bader charge is not an oxidation state: in a salt it's usually smaller, and in an alloy it also counts how the atoms share the space.", "Our own script averages the atoms' charges, and gives any maximum of the density on a bond between two like atoms of a non-metal or metalloid to those atoms.", "Electrons between the atoms, as in an electride, count as an atom's unless the density has a maximum there.", "The values leave out spin–orbit coupling."], "structure": {"cell": {"a": 11.062, "b": 4.356, "c": 7.87, "beta": 110.23}, "sites": [["Ca", "4i", 0.3495, 0, 0.1957], ["Pd", "4i", 0.349, 0, 0.7676], ["Bi", "2a", 0, 0, 0], ["Bi", "4i", 0.1249, 0, 0.453]], "relaxed_in": "r²SCAN+rVV10", "starting_structure": "a calculated one from the Alexandria database"}, "values": {"mean_charges_e": {"Ca": 1.39, "Pd": -0.9, "Bi": -0.32}, "charges_of_unlike_sites_e": {"Bi1": -0.53, "Bi2": -0.22}, "mean_basin_volumes_Å3": {"Ca": 15.4, "Pd": 25.6, "Bi": 31.9}}, "ground_state": {"method": "r²SCAN+rVV10", "program": "our DFT code", "energy_above_hull_meV_per_atom": 131, "magnetic_order": "none"}, "run_times": {"this_property": ["Our DFT code, r²SCAN+rVV10 single point with Bader charges (7 atoms, 576 k-points): 16 s on 16 vCPUs (AMD EPYC)."]}}